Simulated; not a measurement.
{"formula": "Na3Ir(NO2)6", "space_group": "R-3m", "property": "elastic stiffness", "method": {"name": "r²SCAN, from the stresses under strains of about 1% with the atoms relaxed, at 0 K", "program": "dft", "known_error": "In our tests of r²SCAN on semiconductors and insulators without moments, the bulk modulus was typically 6% from the measured one (167 crystals), and the shear modulus 4%, mostly too high (57)."}, "notes": ["The constants are the independent ones, in Voigt's notation, with x along a and y in the plane of a and b.", "The first three moduli are a polycrystal's, as Hill's means of Reuss's and Voigt's bounds, and they give the sound speeds and the Debye temperature. The hydrostatic bulk modulus is a single crystal's, in the limit of zero pressure. The minimum conductivity is Cahill's estimate of what vibrations alone would carry in the same solid fully disordered, at high temperature, and isn't the crystal's.", "An elastically stable crystal can still have unstable vibrations.", "The values leave out spin–orbit coupling.", "The remaining notes are on the crystal's structure and ground state.", "In our tests on compounds of Rh, Ir, Pd, Pt or Au with oxygen or a halogen, the gap in r²SCAN was typically 30 to 50% narrower than HSE06's, which may itself be too wide."], "values": {"bulk_modulus_GPa": 38.0, "shear_modulus_GPa": 18.1, "young_modulus_GPa": 46.9, "poisson_ratio": 0.29, "elastically_stable": true, "elastic_constants_GPa": {"C11": 60.7, "C12": 31.4, "C13": 24.1, "C33": 61.9, "C44": 23.9, "C14": 6.2}, "density_g_per_cm3": 3.33, "hydrostatic_bulk_modulus_GPa": 38.0, "bulk_modulus_bounds_GPa": [38.0, 38.0], "shear_modulus_bounds_GPa": [16.8, 19.4], "universal_anisotropy_index": 0.76, "bulk_over_shear_modulus": 2.1, "young_moduli_along_x_y_z_GPa": [38.5, 38.5, 49.3], "linear_compressibilities_along_x_y_z_per_TPa": [8.33, 8.33, 9.67], "longitudinal_sound_speed_km_per_s": 4.32, "transverse_sound_speed_km_per_s": 2.33, "mean_sound_speed_km_per_s": 2.6, "debye_temperature_K": 337, "minimum_lattice_thermal_conductivity_W_per_m_K": 0.95}, "structure": {"cell": {"a": 7.945, "c": 14.698}, "sites": [["Na", "3a", 0, 0, 0], ["Na", "6c", 0, 0, 0.2327], ["Ir", "3b", 0, 0, 0.5], ["N", "18h", 0.1256, 0.8744, 0.5771], ["O", "18h", 0.1243, 0.8757, 0.6608], ["O", "18h", 0.1283, 0.8717, 0.1292]], "relaxed_in": "r²SCAN", "starting_structure": "a calculated one from the Materials Project"}, "ground_state": {"method": "r²SCAN", "program": "dft", "energy_above_hull_meV_per_atom": 72, "magnetic_order": "none"}, "run_times": {"this_property": ["r²SCAN relaxation in a fixed cell for the elastic constants, 5 runs (22 atoms, 80 k-points): from 7 s (2 steps) to 21 s (7 steps) on 16 vCPUs (AMD EPYC), summing to 84 s."]}}